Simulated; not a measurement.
{"formula": "Ta2Rh9Zn", "space_group": "P4/mmm", "property": "electric field gradients and quadrupole couplings", "method": {"name": "r²SCAN", "program": "dft", "known_error": "In our tests on 74 crystals, 83 quadrupole couplings of various elements lay typically 10% from the measured ones, and within 25% four times in five, though small ones can be far off."}, "notes": ["The gradients are for atoms at rest. Vzz is the tensor's principal value of largest size. A coupling is the size of eQVzz/h, for the isotope's tabulated quadrupole moment Q (Stone, IAEA, INDC(NDS)-0833, 2021). A site's number counts its element's sites in the structure's order.", "Spin–orbit coupling is left out, which can move the gradients at and beside Ta. In our tests it moved some heavy elements' by next to nothing, and Bi's in Bi₂Se₃ by over half."], "caution": "Some of these results are doubtful; see the notes after them.", "values": {"sites": {"Ta": {"Vzz_1e21_V_per_m2": -1.41, "asymmetry": 0.0, "isotope": "181Ta", "quadrupole_coupling_size_MHz": 108, "highest_NQR_line_MHz": 23.1}, "Rh1": {"Vzz_1e21_V_per_m2": -2.74, "asymmetry": 0.0}, "Rh2": {"Vzz_1e21_V_per_m2": -2.87, "asymmetry": 0.32}, "Rh3": {"Vzz_1e21_V_per_m2": -3.58, "asymmetry": 0.0}, "Rh4": {"Vzz_1e21_V_per_m2": 2.49, "asymmetry": 0.92}, "Zn": {"Vzz_1e21_V_per_m2": 1.24, "asymmetry": 0.0, "Vzz_axis": "along c", "isotope": "67Zn", "quadrupole_coupling_size_MHz": 3.65, "highest_NQR_line_MHz": 1.09}}}, "structure": {"cell": {"a": 3.852, "c": 11.489}, "sites": [["Ta", "2g", 0, 0, 0.3281], ["Rh", "1c", 0.5, 0.5, 0], ["Rh", "2e", 0, 0.5, 0.5], ["Rh", "2h", 0.5, 0.5, 0.3337], ["Rh", "4i", 0, 0.5, 0.1663], ["Zn", "1a", 0, 0, 0]], "relaxed_in": "r²SCAN", "starting_structure": "a calculated one from the Alexandria database"}, "ground_state": {"method": "r²SCAN", "program": "dft", "energy_above_hull_meV_per_atom": 21, "magnetic_order": "none"}, "notes_on_the_results": {"notes": ["At Ta, Rh1, Rh2, Rh3 and Rh4, a coarser mesh of k-points may change the gradient by up to a quarter, or by 0.04 × 10²¹ V/m² where it is small.", "Where the asymmetry is near 1, Vzz's sign and axis say little."]}, "run_times": {"this_property": ["r²SCAN single point with electric field gradients (12 atoms, 1,152 k-points): 33 s on 16 vCPUs (Intel Xeon).", "r²SCAN single point with electric field gradients (12 atoms, 486 k-points): 51 s on 4 vCPUs (Intel Xeon).", "Together these used 12 vCPU-minutes."]}}